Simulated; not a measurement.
{"series": "SiH4* + Br* → SiH3* + HBr*, on the clean faces of conductors", "what_changes": "the face", "about": "These values are gathered from the members' own records, and the series may have further members that aren't given here. A pair of members is compared in the methods that have both. The methods disagree on it if two put it in opposite orders, each by more than any stated margin, and it's otherwise too close to tell if one is within that margin. Signs are counted likewise. A percentage is null where the mean size is within the margin. Agreement between methods doesn't show that they're right.", "quantities": [{"quantity": "the reaction's energy, in eV", "methods_and_checks": ["Plane-wave PAW DFT. rev-vdW-DF2 made the structures and vibrations, from starts that learned potentials proposed, and r²SCAN+rVV10, optB88-vdW and RPBE are single points on those structures. optB88-vdW is close kin to rev-vdW-DF2, so their agreement shows little, and RPBE has no dispersion, so it binds large fragments too weakly. A star marks what is adsorbed. Each fragment is alone in its cell on a clean face, where a film that grows is crowded and rough. Energies are electronic, with no zero-point energy unless they say so. Against 9 binding energies of H, O and small molecules on Ru, Rh and Ir, derived from measurements, the mean absolute error was 0.33 eV (29% of the mean size) in rev-vdW-DF2, 0.49 (43%) in r²SCAN+rVV10, 0.33 (29%) in optB88-vdW and 0.29 (25%) in RPBE. In rev-vdW-DF2, all of them were too strong. RPBE's error is mostly that of NH₃ and two alkanes, which it binds too weakly or not at all. In rev-vdW-DF2, 7 differences between them of over 0.2 eV (0.61 on average) were 25% off, and 100% had the right sign. So rev-vdW-DF2 missed our pass mark (0.2 eV and 25%, with differences under 50% off and 85% right in sign). Trends between faces are barely tested. No measured case had a halogen, a precursor or a large ligand, or was on Mo or a compound."], "members": [{"member": "C49-TiSi₂(021)", "note": "SiH4* is taken as it lands from the gas, with no full bond from its Si to the slab. A form with one may be much lower, and may be the one in which it lands on another face.", "rev-vdW-DF2": 0.6, "r²SCAN+rVV10": 0.61, "optB88-vdW": 0.63, "RPBE": 0.39}, {"member": "C54-TiSi₂(111)", "note": "SiH4* is taken as it lands from the gas, with no full bond from its Si to the slab. A form with one may be much lower, and may be the one in which it lands on another face. SiH4* has a pose 0.14 eV lower in rev-vdW-DF2 that counts as broken, though its Si–H distance is only 1.97 Å, so its energy depends on where a bond is taken to end.", "rev-vdW-DF2": 0.72, "r²SCAN+rVV10": 0.72, "optB88-vdW": 0.82, "RPBE": 0.79}, {"member": "C54-TiSi₂(131)", "rev-vdW-DF2": 1.08, "r²SCAN+rVV10": 1.04, "optB88-vdW": 1.19, "RPBE": 1.0}, {"member": "HfSi(210)", "rev-vdW-DF2": 1.43, "r²SCAN+rVV10": 1.48, "optB88-vdW": 1.55, "RPBE": 1.46}, {"member": "Mo(110)", "rev-vdW-DF2": 2.19, "r²SCAN+rVV10": 2.39, "optB88-vdW": 2.2, "RPBE": 2.12}, {"member": "Mo(111)", "rev-vdW-DF2": -0.16, "r²SCAN+rVV10": -0.28, "optB88-vdW": 0.08, "RPBE": -0.15}, {"member": "Mo₃Si(110)", "rev-vdW-DF2": 1.11, "r²SCAN+rVV10": 1.09, "optB88-vdW": 1.19, "RPBE": 1.1}, {"member": "Mo₅Si₃(110)", "rev-vdW-DF2": 1.3, "r²SCAN+rVV10": 1.43, "optB88-vdW": 1.25, "RPBE": 1.1}, {"member": "NbSi₂(10-12)", "rev-vdW-DF2": 1.25, "r²SCAN+rVV10": 1.33, "optB88-vdW": 1.13, "RPBE": 0.99}, {"member": "ScSi(010)", "rev-vdW-DF2": 2.32, "r²SCAN+rVV10": 2.54, "optB88-vdW": 2.39, "RPBE": 2.33}, {"member": "TaSi₂(10-12)", "rev-vdW-DF2": 1.12, "r²SCAN+rVV10": 1.25, "optB88-vdW": 1.0, "RPBE": 0.88}, {"member": "TiSi(210)", "rev-vdW-DF2": 1.2, "r²SCAN+rVV10": 1.22, "optB88-vdW": 1.29, "RPBE": 1.18}, {"member": "W(110)", "rev-vdW-DF2": 2.14, "r²SCAN+rVV10": 2.38, "optB88-vdW": 2.09, "RPBE": 1.98}, {"member": "ZrSi₂(021)", "note": "SiH4* is taken as it lands from the gas, with no full bond from its Si to the slab. A form with one may be much lower, and may be the one in which it lands on another face.", "rev-vdW-DF2": 0.68, "r²SCAN+rVV10": 0.7, "optB88-vdW": 0.74, "RPBE": 0.66}, {"member": "hexagonal MoSi₂(10-11)", "note": "SiH4* is taken as it lands from the gas, with no full bond from its Si to the slab. A form with one may be much lower, and may be the one in which it lands on another face. Br* moves an atom of the slab by 0.8 Å, so it doesn't simply lie on the face as that was cut.", "rev-vdW-DF2": 0.6, "r²SCAN+rVV10": 0.6, "optB88-vdW": 0.74, "RPBE": 0.6}, {"member": "tetragonal MoSi₂(110)", "rev-vdW-DF2": 1.27, "r²SCAN+rVV10": 1.4, "optB88-vdW": 1.28, "RPBE": 1.2}, {"member": "tetragonal MoSi₂(112)", "note": "SiH4* is taken as it lands from the gas, with no full bond from its Si to the slab. A form with one may be much lower, and may be the one in which it lands on another face.", "rev-vdW-DF2": 0.71, "r²SCAN+rVV10": 0.73, "optB88-vdW": 0.76, "RPBE": 0.71}, {"member": "tetragonal WSi₂(112)", "note": "SiH4* is taken as it lands from the gas, with no full bond from its Si to the slab. A form with one may be much lower, and may be the one in which it lands on another face.", "rev-vdW-DF2": 0.7, "r²SCAN+rVV10": 0.74, "optB88-vdW": 0.76, "RPBE": 0.7}], "agreement": {"margin": 0.05, "all methods but RPBE": {"on_each_member's_sign": {"agree": 17, "disagree": 1}, "on_each_pair's_order": {"agree": 129, "disagree": 5, "too_close_to_tell": 19}}, "all methods": {"on_each_member's_sign": {"agree": 17, "disagree": 1}, "on_each_pair's_order": {"agree": 128, "disagree": 6, "too_close_to_tell": 19}}, "r²SCAN+rVV10 against rev-vdW-DF2": {"on_each_member's_sign": {"agree": 18, "disagree": 0}, "on_each_pair's_order": {"agree": 136, "disagree": 0, "too_close_to_tell": 17}, "mean_difference": 0.0617, "mean_absolute_difference_as_percent_of_the_mean_size": 7.1, "mean_absolute_difference_in_changes_between_members_as_percent_of_their_mean_size": 15.7}, "optB88-vdW against rev-vdW-DF2": {"on_each_member's_sign": {"agree": 17, "disagree": 1}, "on_each_pair's_order": {"agree": 131, "disagree": 2, "too_close_to_tell": 20}, "mean_difference": 0.0461, "mean_absolute_difference_as_percent_of_the_mean_size": 7.3, "mean_absolute_difference_in_changes_between_members_as_percent_of_their_mean_size": 14.7}, "RPBE against rev-vdW-DF2": {"on_each_member's_sign": {"agree": 18, "disagree": 0}, "on_each_pair's_order": {"agree": 133, "disagree": 2, "too_close_to_tell": 18}, "mean_difference": -0.0678, "mean_absolute_difference_as_percent_of_the_mean_size": 7.1, "mean_absolute_difference_in_changes_between_members_as_percent_of_their_mean_size": 16.3}}}, {"quantity": "the barrier, as the rise from the reactants to the highest of them, the top and the products, in eV", "methods_and_checks": ["Plane-wave PAW DFT. rev-vdW-DF2 made the structures and vibrations, from starts that learned potentials proposed, and r²SCAN+rVV10, optB88-vdW and RPBE are single points on those structures. optB88-vdW is close kin to rev-vdW-DF2, so their agreement shows little, and RPBE has no dispersion, so it binds large fragments too weakly. A star marks what is adsorbed. Each fragment is alone in its cell on a clean face, where a film that grows is crowded and rough. Energies are electronic, with no zero-point energy unless they say so. Against 15 barriers of small molecules on Ru, Rh, Ir and NiAl, derived from measurements (three are those of functionals that match molecular beams, one of them RPBE), the mean absolute error was 0.41 eV (46% of the mean size) in rev-vdW-DF2, 0.50 (55%) in r²SCAN+rVV10, 0.35 (39%) in optB88-vdW and 0.16 (18%) in RPBE. On average rev-vdW-DF2 put the 7 from the gas 0.56 eV (77%) too low, the 5 splittings on the surface 0.29 eV (31%) too low and the 3 recombinations 0.28 eV (22%) too high. In rev-vdW-DF2, 29 differences between them of over 0.2 eV (0.87 on average) were 58% off, and 86% had the right sign. So rev-vdW-DF2 missed our pass mark (0.2 eV and 25%, with differences under 50% off and 85% right in sign). RPBE met it. Trends between faces are barely tested. No measured case had a halogen, a precursor or a large ligand, or was on Mo or a silicide."], "members": [{"member": "C49-TiSi₂(021)", "note": "SiH4* is taken as it lands from the gas, with no full bond from its Si to the slab. A form with one may be much lower, and may be the one in which it lands on another face.", "rev-vdW-DF2": 0.88, "r²SCAN+rVV10": 0.9, "optB88-vdW": 0.96, "RPBE": 0.81}, {"member": "C54-TiSi₂(111)", "note": "SiH4* is taken as it lands from the gas, with no full bond from its Si to the slab. A form with one may be much lower, and may be the one in which it lands on another face. SiH4* has a pose 0.14 eV lower in rev-vdW-DF2 that counts as broken, though its Si–H distance is only 1.97 Å, so its energy depends on where a bond is taken to end.", "rev-vdW-DF2": 0.93, "r²SCAN+rVV10": 0.92, "optB88-vdW": 1.08, "RPBE": 1.17}, {"member": "Mo₃Si(110)", "rev-vdW-DF2": 1.42, "r²SCAN+rVV10": 1.56, "optB88-vdW": 1.4, "RPBE": 1.3}, {"member": "Mo₅Si₃(110)", "rev-vdW-DF2": 1.83, "r²SCAN+rVV10": 1.98, "optB88-vdW": 1.84, "RPBE": 1.65}, {"member": "NbSi₂(10-12)", "note": "On the lowest proposed path DFT couldn't converge this step's saddle, so the barrier is only an estimate, which may be too high or too low. The top moves an atom of the slab by 0.86 Å, so it doesn't simply lie on the face as that was cut. ", "r²SCAN+rVV10": 1.86, "optB88-vdW": 1.78, "RPBE": 1.72}, {"member": "ScSi(010)", "rev-vdW-DF2": 2.39, "r²SCAN+rVV10": 2.61, "optB88-vdW": 2.56, "RPBE": 2.63}, {"member": "TaSi₂(10-12)", "note": "On the lowest proposed path DFT couldn't converge this step's saddle, so the barrier is only an estimate, which may be too high or too low.", "r²SCAN+rVV10": 1.79, "optB88-vdW": 1.57, "RPBE": 1.53}, {"member": "TiSi(210)", "note": "On the lowest proposed path DFT couldn't converge this step's saddle, so the barrier is only an estimate, which may be too high or too low. ", "r²SCAN+rVV10": 1.53, "optB88-vdW": 1.51, "RPBE": 1.44}, {"member": "ZrSi₂(021)", "note": "SiH4* is taken as it lands from the gas, with no full bond from its Si to the slab. A form with one may be much lower, and may be the one in which it lands on another face. ", "r²SCAN+rVV10": 1.95, "optB88-vdW": 1.86, "RPBE": 1.7}, {"member": "hexagonal MoSi₂(10-11)", "note": "SiH4* is taken as it lands from the gas, with no full bond from its Si to the slab. A form with one may be much lower, and may be the one in which it lands on another face. Br* moves an atom of the slab by 0.8 Å, so it doesn't simply lie on the face as that was cut.", "rev-vdW-DF2": 1.73, "r²SCAN+rVV10": 1.93, "optB88-vdW": 1.81, "RPBE": 1.83}, {"member": "tetragonal MoSi₂(110)", "rev-vdW-DF2": 1.27, "r²SCAN+rVV10": 1.4, "optB88-vdW": 1.28, "RPBE": 1.22}, {"member": "tetragonal MoSi₂(112)", "note": "SiH4* is taken as it lands from the gas, with no full bond from its Si to the slab. A form with one may be much lower, and may be the one in which it lands on another face.", "rev-vdW-DF2": 1.33, "r²SCAN+rVV10": 1.4, "optB88-vdW": 1.43, "RPBE": 1.53}, {"member": "tetragonal WSi₂(112)", "note": "SiH4* is taken as it lands from the gas, with no full bond from its Si to the slab. A form with one may be much lower, and may be the one in which it lands on another face.", "rev-vdW-DF2": 1.33, "r²SCAN+rVV10": 1.38, "optB88-vdW": 1.43, "RPBE": 1.54}]}]}